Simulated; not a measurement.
{"formula": "Cs2BeSnTe4", "space_group": "Fddd", "property": "electric field gradients and quadrupole couplings", "method": {"name": "r²SCAN+rVV10", "program": "dft", "known_error": "In our tests on 74 crystals, 83 quadrupole couplings of various elements lay typically 10% from the measured ones, and within 25% four times in five, though small ones can be far off."}, "notes": ["The gradients are for atoms at rest. Vzz is the tensor's principal value of largest size. A coupling is the size of eQVzz/h, for the isotope's tabulated quadrupole moment Q (Stone, IAEA, INDC(NDS)-0833, 2021).", "Spin–orbit coupling is left out, which can move the gradients at and beside Sn and Te. In our tests it moved some heavy elements' by next to nothing, and Bi's in Bi₂Se₃ by over half.", "The remaining notes are on the crystal's structure and ground state.", "The gap in r²SCAN+rVV10 is typically 20 to 30% too narrow, by our tests.", "With spin–orbit coupling a gap in r²SCAN+rVV10 is usually too narrow, so it needn't be nearer the real one than the gap without."], "caution": "Some of these results are doubtful; see the notes after them.", "structure": {"origin_choice": 2, "cell": {"a": 6.671, "b": 14.556, "c": 26.598}, "sites": [["Cs", "16g", 0.125, 0.125, 0.3084], ["Be", "8a", 0.125, 0.125, 0.125], ["Sn", "8b", 0.125, 0.125, 0.625], ["Te", "32h", 0.0997, 0.2802, 0.4305]], "relaxed_in": "r²SCAN+rVV10", "starting_structure": "a calculated one from the Alexandria database"}, "values": {"sites": {"Cs": {"Vzz_1e21_V_per_m2": 4.5, "asymmetry": 0.95, "isotope": "133Cs", "quadrupole_coupling_size_MHz": 0.373, "highest_NQR_line_MHz": 0.072}, "Be": {"Vzz_1e21_V_per_m2": 0.035, "asymmetry": 0.96, "Vzz_axis": "along a", "isotope": "9Be", "quadrupole_coupling_size_MHz": 0.045, "highest_NQR_line_MHz": 0.026}, "Sn": {"Vzz_1e21_V_per_m2": 1.09, "asymmetry": 0.47}, "Te": {"Vzz_1e21_V_per_m2": 46.5, "asymmetry": 0.48}}}, "ground_state": {"method": "r²SCAN+rVV10", "program": "dft", "energy_above_hull_meV_per_atom": 43, "magnetic_order": "none"}, "notes_on_the_results": {"notes": ["Where the asymmetry is near 1, Vzz's sign and axis say little."]}, "run_times": {"this_property": ["r²SCAN+rVV10 single point with electric field gradients (16 atoms, 81 k-points): 23 s on 16 vCPUs (Intel Xeon)."]}}